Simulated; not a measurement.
{"formula": "CaMgAuIn", "space_group": "Cmc2_1", "property": "Bader charges", "method": {"name": "r²SCAN, with Bader's analysis of the density", "program": "our DFT code", "known_error": "In our tests on over 100 crystals, our DFT code's and VASP's mean charges of an element differed by 0.01 e in the median, and by about 0.3 e at most, in perchlorates, where our DFT code's match a calculation with all the electrons."}, "notes": ["A Bader charge is not an oxidation state: in a salt it's usually smaller, and in an alloy it also counts how the atoms share the space.", "Our own script averages the atoms' charges, and gives any maximum of the density on a bond between two like atoms of a non-metal or metalloid to those atoms.", "Electrons between the atoms, as in an electride, count as an atom's unless the density has a maximum there.", "The values leave out spin–orbit coupling."], "structure": {"cell": {"a": 4.483, "b": 10.452, "c": 7.999}, "sites": [["Ca", "4a", 0, 0.0626, 0], ["Mg", "4a", 0, 0.3451, 0.196], ["Au", "4a", 0, 0.2248, 0.5052], ["In", "4a", 0, 0.3629, 0.8067]], "relaxed_in": "r²SCAN", "starting_structure": "a calculated one from the Open Quantum Materials Database"}, "values": {"mean_charges_e": {"Ca": 1.37, "Mg": 1.4, "Au": -2.1, "In": -0.67}, "mean_basin_volumes_Å3": {"Ca": 15.2, "Mg": 8.6, "Au": 36.5, "In": 33.4}}, "ground_state": {"method": "r²SCAN", "program": "our DFT code", "energy_above_hull_meV_per_atom": 4, "magnetic_order": "none"}, "run_times": {"this_property": ["Our DFT code, r²SCAN single point with Bader charges (8 atoms, 480 k-points): 41 s on 4 vCPUs (AMD EPYC)."]}}